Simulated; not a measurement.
{"formula": "Pd8Cu2Si", "space_group": "C2/m", "property": "electric field gradients and quadrupole couplings", "method": {"name": "r²SCAN", "program": "our DFT code", "known_error": "In our tests on 74 crystals, 83 quadrupole couplings of various elements lay typically 10% from the measured ones, and within 25% four times in five, though small ones can be far off."}, "notes": ["The gradients are for atoms at rest. Vzz is the tensor's principal value of largest size. A coupling is the size of eQVzz/h, for the isotope's tabulated quadrupole moment Q (Stone, IAEA, INDC(NDS)-0833, 2021). A site's number counts its element's sites in the structure's order."], "caution": "Some of these results are doubtful; see the notes after them.", "values": {"sites": {"Pd1": {"Vzz_1e21_V_per_m2": 3.62, "asymmetry": 0.71, "isotope": "105Pd", "quadrupole_coupling_size_MHz": 57.7, "highest_NQR_line_MHz": 16.0}, "Pd2": {"Vzz_1e21_V_per_m2": 4.71, "asymmetry": 0.26, "isotope": "105Pd", "quadrupole_coupling_size_MHz": 75.2, "highest_NQR_line_MHz": 22.3}, "Pd3": {"Vzz_1e21_V_per_m2": -1.47, "asymmetry": 0.19, "isotope": "105Pd", "quadrupole_coupling_size_MHz": 23.5, "highest_NQR_line_MHz": 7.0}, "Pd4": {"Vzz_1e21_V_per_m2": -3.53, "asymmetry": 0.1, "isotope": "105Pd", "quadrupole_coupling_size_MHz": 56.4, "highest_NQR_line_MHz": 16.9}, "Cu": {"Vzz_1e21_V_per_m2": 0.69, "asymmetry": 0.37, "Vzz_axis": "at 84° to its shortest bond (to Pd)", "isotope": "63Cu", "quadrupole_coupling_size_MHz": 3.67, "highest_NQR_line_MHz": 1.88}, "Si": {"Vzz_1e21_V_per_m2": 3.96, "asymmetry": 0.21}}}, "structure": {"cell": {"a": 13.945, "b": 4.342, "c": 5.605, "beta": 110.54}, "sites": [["Pd", "4i", 0.1182, 0, 0.4165], ["Pd", "4i", 0.1509, 0, 0.9174], ["Pd", "4i", 0.3168, 0, 0.779], ["Pd", "4i", 0.4859, 0, 0.2407], ["Cu", "4i", 0.3107, 0, 0.3172], ["Si", "2a", 0, 0, 0]], "relaxed_in": "r²SCAN", "starting_structure": "a calculated one from the Alexandria database"}, "ground_state": {"method": "r²SCAN", "program": "our DFT code", "energy_above_hull_meV_per_atom": 58, "magnetic_order": "none"}, "notes_on_the_results": {"notes": ["By Löwdin's projections, Cu's d orbitals hold 9.76 electrons, and dxy + dx²−y² − (dxz + dyz)/2 − dz² is 0.00, with z along the axis of Vzz. These counts move charge from anions to cations, so they compare only between sites with like neighbours, and to about 0.03 electron. A positive imbalance makes Vzz more positive, but uneven p orbitals, which aren't counted, often outweigh it.", "The gradient at Pd1, Pd2, Pd3 and Pd4 is what is left of large parts that cancel. In our repeats of gradients over 0.3 × 10²¹ V/m² that passed our other checks, our DFT code's and VASP's sizes differed by over a quarter at 3 of 36 sites of Pd and 12 of 55 of Pt.", "At Pd1, Pd2, Pd3, Pd4 and Si, a coarser mesh of k-points may change the gradient by up to a quarter, or by 0.04 × 10²¹ V/m² where it is small."]}, "run_times": {"this_property": ["Our DFT code, r²SCAN single point with electric field gradients, 2 runs (11 atoms): 17 s (576 k-points) and 29 s (1,296 k-points) on 16 vCPUs (AMD EPYC).", "Our DFT code, r²SCAN single point (11 atoms, 576 k-points): 24 s on 16 vCPUs (AMD EPYC).", "Together these used 19 vCPU-minutes."]}}